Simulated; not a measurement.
{"formula": "CrP2", "space_group": "C2/m", "property": "band gap", "method": {"name": "HSE06, without phonons or spin–orbit coupling", "program": "dft", "known_error": "In our tests HSE06 closed several narrow gaps, of up to 0.3 eV, and an optical one of 0.75 eV. A zero can also be false where the real crystal has a lower symmetry."}, "notes": ["The remaining notes are on the crystal's structure and ground state.", "The measured crystal that matches it was made under high pressure, and may be only metastable at normal pressure.", "A real form can lie above another if it is made at high pressure or temperature. DFT can also misrank two forms, as r²SCAN puts rutile above anatase, and hcp Co above bcc.", "r²SCAN puts the magnetic metals Cr, Fe and Co too low in energy beside many of their compounds, so one that has been made can seem unstable, most of all where that element is among its competing phases."], "caution": "The crystal's structure or ground state is in some doubt; see the notes after the results.", "structure": {"cell": {"a": 8.132, "b": 3.008, "c": 7.054, "beta": 119.44}, "sites": [["Cr", "4i", 0.1578, 0, 0.2047], ["P", "4i", 0.1447, 0, 0.5289], ["P", "4i", 0.3985, 0, 0.0963]], "relaxed_in": "r²SCAN", "starting_structure": "a measured one from the Crystallography Open Database"}, "values": {"band_gap_eV": 0.0}, "ground_state": {"method": "r²SCAN", "program": "dft", "energy_above_hull_meV_per_atom": 79, "band_gap_eV": 0.0, "magnetic_order": "none"}, "notes_on_the_results": {"notes": ["The remaining notes are on the crystal's structure and ground state.", "Another structure of this formula, one built by analogy with a form of CrSb₂, in space group Pnnm, lies 68 meV per atom below the crystal."]}, "run_times": {"this_property": ["HSE06 single point with band energies (6 atoms, 225 k-points, bands at 4 k-points): 56 s on 16 vCPUs (Intel Xeon)."]}}